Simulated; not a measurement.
{"formula": "RbSbS2", "space_group": "P-1", "property": "point defect", "of": {"defect": "Sb on S's site", "site": ["S", "2i", 0.2915, 0.3754, 0.6239]}, "method": {"name": "HSE06 supercell at one k-point, with the atoms held where r²SCAN+rVV10 left them after a search in PBEsol, and corrected for its size", "program": "VASP 6.6.1, with our DFT code for the band gap and the permittivities, and pydefect 0.10.1 for the correction"}, "notes": ["Charges from +3 to −1 were calculated, in a supercell of 48 atoms whose images lie 10.2 Å apart. There, at one mean-value k-point, away from Γ, VASP relaxed 17 defect structures with PBEsol, and then, with r²SCAN+rVV10, the best at each charge that the defect held. A relaxation stops, often at its first step in the second functional, once it is predicted to gain under 4 meV more in the first or 8 meV in the second, and that gain is counted. One that runs out of steps may have up to 50 meV left. The size correction (after Kumagai and Oba) uses a static permittivity of 6 to 46 by axis. Of three sites it is on the one that is lowest at a charge of −1, by 0.17 and 0.17 eV in PBEsol. Its other charges were started only there, and on another site its levels may differ. Of the four sites that S has, only three were calculated.", "The remaining notes are on the crystal's structure and ground state.", "A measured crystal that otherwise matches it is reported with a distortion to a lower symmetry, which the calculated one lacks.", "The gap in r²SCAN+rVV10 is typically 20 to 30% too narrow, by our tests."], "caution": "Some of these results are doubtful; see the notes after them.", "structure": {"cell": {"a": 6.45, "b": 6.467, "c": 12.095, "alpha": 101.11, "beta": 99.47, "gamma": 103.97}, "sites": [["Rb", "2i", 0.1702, 0.4361, 0.3466], ["Rb", "2i", 0.2118, 0.8907, 0.0778], ["Sb", "2i", 0.2843, 0.9877, 0.5868], ["Sb", "2i", 0.3051, 0.4161, 0.8463], ["S", "2i", 0.2611, 0.0235, 0.8179], ["S", "2i", 0.2915, 0.3754, 0.6239], ["S", "2i", 0.3056, 0.4226, 0.0922], ["S", "2i", 0.3285, 0.983, 0.3665]], "relaxed_in": "r²SCAN+rVV10", "starting_structure": "a calculated one from the Materials Project"}, "values": {"host_band_gap_eV": 2.69, "stable_charges": [3, 1, 0, -1], "further_charges_may_be_stable": true, "transition_levels": [{"charges": "+3/+1", "above_valence_band_eV": 1.01, "below_conduction_band_eV": 1.68}, {"charges": "+1/0", "above_valence_band_eV": 1.2, "below_conduction_band_eV": 1.49}, {"charges": "0/-1", "above_valence_band_eV": 1.36, "below_conduction_band_eV": 1.33}]}, "ground_state": {"method": "r²SCAN+rVV10", "program": "our DFT code", "energy_above_hull_meV_per_atom": 0, "magnetic_order": "none"}, "notes_on_the_results": {"notes": ["VASP then ran HSE06 on five of the defect's structures and on the perfect cell, with the atoms held. Those are the states that were stable in r²SCAN or might become so, and the hybrid hasn't tested any other charge. The valence-band top is the perfect cell's highest level, moved by r²SCAN's step from its k-point to the true top, and the gap of 2.7 eV is HSE06's by our DFT code. These values leave out spin–orbit coupling, which hardly changes the ground state's gap.", "As the Fermi level rises through the gap, the defect's charge goes from +3 to +1, then 0, then −1. (+3/+1) lies 1.01 eV above the valence-band top and 1.68 eV below the conduction-band bottom. It takes more than one electron at once (negative U), and there the charge +2 lies 0.24 eV higher. (+1/0) lies 1.20 eV above the valence-band top and 1.49 eV below the conduction-band bottom. (0/−1) lies 1.36 eV above the valence-band top and 1.33 eV below the conduction-band bottom.", "Counting from the valence-band top, the study from r²SCAN+rVV10's energies, in the same gap, has (+3/+1) at 0.89 eV; (+1/0) at 1.04 eV; (0/−1) at 1.36 eV.", "At a charge of −1, it has 3 Sb at 2.76 to 3.56 Å and 3 Rb at 3.44 to 3.62 Å, where S had 2 Sb at 2.45 to 2.64 Å and 3 Rb at 3.32 to 3.52 Å, and lies 0.4 Å off the site. At a charge of 0, with one unpaired electron and 64% of the atoms' spin on one Sb, it has 2 Sb at 2.81 to 2.87 Å and 3 Rb at 3.51 to 3.68 Å, where S had 2 Sb at 2.45 to 2.64 Å and 3 Rb at 3.32 to 3.52 Å, and lies 0.3 Å off the site. At a charge of +1, it has 1 S at 2.53 Å, 1 Sb at 2.74 Å and 1 Rb at 3.42 Å, where S had 2 Sb at 2.45 to 2.64 Å and 2 Rb at 3.32 to 3.44 Å (of which 1 Rb is now 3.75 Å away and 1 Sb is now 3.41 Å away), and lies 0.9 Å off the site, and one Sb atom has moved 0.8 Å away from the defect's site. At a charge of +3, it has 2 S at 2.47 to 2.49 Å and 1 Sb at 2.85 Å, where S had 2 Sb at 2.45 to 2.64 Å and 2 Rb at 3.32 to 3.44 Å (of which 2 Rb are now 4.24 to 4.94 Å away and 1 Sb is now 3.39 Å away), and lies 1.7 Å off the site, and 2 Sb atoms have moved 0.7 to 0.9 Å away from the defect's site.", "No charge more positive than +3 was calculated, though it may reach one, so a level may be missing. Only the nearest neighbours are listed, so longer bonds may be left out.", "The charge 0 is stable by only 0.08 eV, which is within this method's error, so it may not be stable at all. HSE06 often makes so wide a gap too narrow, by a few tenths of an eV or, in the widest, by over 2 eV, so levels may lie further from one edge or both than is given, and one just inside the true gap may be missed.", "The remaining notes are on the crystal's structure and ground state.", "Only estimates put some other structures of this formula higher, so one may still be lower. They rest partly on a stored DFT result in our DFT code's r²SCAN, shifted by a fit to the scale of our DFT code's r²SCAN+rVV10, and partly on a structure that a learned potential relaxed, and DFT didn't."], "on_the_method": {"known_error": "This sort of defect wasn't checked systematically, but donors' levels deeper than 0.1 eV were 0.3 eV from measured ones on average, and anion vacancies' 0.5 eV."}}, "run_times": {"this_property": ["Our DFT code, r²SCAN single point (16 atoms, 24 k-points): 12 s on 4 vCPUs (AMD EPYC).", "Our DFT code, r²SCAN single point (16 atoms, 100 k-points): 13 s on 16 vCPUs (AMD EPYC).", "Our DFT code, r²SCAN single point with band energies, 3 runs (16 atoms, 24 k-points): from 10 s (bands at 15 k-points) to 16 s (bands at 109 k-points) on 16 vCPUs (AMD EPYC), summing to 38 s.", "Our DFT code, HSE06 single point with band energies (16 atoms, 24 k-points, bands at 4 k-points): 2.9 min on 32 vCPUs (Intel Xeon).", "Our DFT code, r²SCAN single point with band energies (16 atoms, 50 k-points, bands at 4 k-points): 7 s on 16 vCPUs (AMD EPYC).", "Our DFT code, r²SCAN DFPT Γ-point phonons, permittivity and Born charges with their ground state (16 atoms, 40 k-points, further k-points of its own for the field's response): 43 s on 16 vCPUs (AMD EPYC).", "Our DFT code, r²SCAN DFPT Γ-point phonons with their ground state (16 atoms, 160 k-points): 4.2 min on 16 vCPUs (Intel Xeon).", "pydefect, finite-size charge corrections, 22 runs: 2 to 4 s each on 4 vCPUs, summing to 48 s.", "Its runs, timed or not, include those on the perfect crystal, and the semilocal search for the defect's structures."]}}